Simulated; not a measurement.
{"formula": "Zr2CoRu5B2", "space_group": "P4/mbm", "property": "plasma frequency and Fermi velocity", "method": {"name": "r²SCAN", "program": "The DFT code and BoltzTraP2 26.3.1", "known_error": "In our tests on 28 metals, its plasma frequencies missed the measured ones by 13% in the median and were mostly too high, most of all in the magnets Fe and FeSn, at 1.7 and 2.6 times the measured."}, "notes": ["BoltzTraP2 interpolated the bands from 220 irreducible k-points. The sums over the Fermi surface are at 300 K, without spin–orbit coupling. The plasma frequency is Drude's, unscreened. All electrons are taken to have one mean free path λ, which isn't calculated. Correlations that make electrons heavier are left out.", "These are the figures of the magnetic order that is given, and can change much with that order.", "The remaining notes are on the crystal's structure and ground state.", "r²SCAN can give a metal moments that are too large, or that the real one lacks, and can choose the wrong order."], "values": {"plasma_frequency_eV": 3.05, "rms_fermi_velocity_1e5_m_per_s": 3.46, "resistivity_times_mean_free_path_1e-16_ohm_m2": 19.5, "lowest_plasma_frequency_eV": 2.69, "highest_plasma_frequency_eV": 3.67, "resistivity_times_mean_free_path_along_best_axis_1e-16_ohm_m2": 13.3, "resistivity_times_mean_free_path_along_worst_axis_1e-16_ohm_m2": 25.4, "spin_polarisation_of_current_percent": 30}, "structure": {"cell": {"a": 9.276, "c": 3.063}, "sites": [["Zr", "4g", 0.1755, 0.6755, 0], ["Co", "2a", 0, 0, 0], ["Ru", "2c", 0, 0.5, 0.5], ["Ru", "8j", 0.0714, 0.2136, 0.5], ["B", "4g", 0.3755, 0.8755, 0]], "relaxed_in": "r²SCAN", "starting_structure": "a calculated one from the Alexandria database"}, "ground_state": {"method": "r²SCAN", "program": "dft", "energy_above_hull_meV_per_atom": 0, "magnetic_order": "ferromagnetic"}, "notes_on_the_results": {"notes": ["The plasma frequency is 2.69 eV in the ab plane and 3.67 along c, with a root mean square of 3.05.", "The resistivity times λ is 25.4 × 10⁻¹⁶ Ω m² in the ab plane and 13.3 along c, with a harmonic mean of 19.5.", "The mean plasma frequency is 2.46 eV for the majority spin and 1.80 eV for the minority spin, which add in squares. In these sums the two spins have 0.22 and 0.17 states per eV and atom, with root-mean-square velocities of 3.71 and 3.10 × 10⁵ m/s. With one relaxation time, the current's spin polarisation is 30%, in favour of the majority spin."]}, "run_times": {"this_property": ["r²SCAN single point with band energies, 5 runs (20 atoms, 324 k-points, spin-polarised): from 50 s (bands at 220 k-points) to 2.0 min (bands at 320 k-points) on 16 vCPUs, summing to 6.6 min.", "BoltzTraP2, band interpolation and Boltzmann transport, 3 runs (20 atoms): from 3 s (28 bands, 45 irreducible k-points) to 5 s (31 bands, 220 irreducible k-points) on 4 vCPUs (AMD EPYC), summing to 12 s.", "Together these used 1.8 vCPU-hours."]}}